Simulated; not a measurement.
{"formula": "Co2Rh5Ir3", "space_group": "C2/m", "property": "relaxed structure and formation energy", "method": {"name": "r²SCAN", "program": "dft", "known_error": "On magnetic metals in our tests, it missed measured formation enthalpies by 0.08 eV per atom and volumes by 2% on average. Its competing phases and elements may have used any of our builds. Put on one zero, their energies agreed within 0.13 meV per atom in nine of ten, but about one magnetic run in fifty ended in another state."}, "notes": ["A learned potential took the relaxation's first steps, and DFT finished it. No distortion of lower symmetry was looked for, except any that an order of spins or orbitals brings, so the crystal may be unstable against one.", "The values with spin–orbit coupling rest on a further run, with no atom moved and the spins started along c. All the others leave it out.", "The hull is built from a list of measured and predicted phases of these elements, in the same method. Most of those were relaxed by a learned potential and then loosely by DFT, which in a few left the potential's cell as it was.", "In our tests the cohesive energies of 22 transition metals missed by 0.4 eV per atom on average, and a compound carries its elements' errors in proportion.", "The states at the Fermi level are averaged over about 0.1 eV.", "A label such as Rh1 counts that element's sites, in the structure's order.", "The formation energy is relative to ferromagnetic fcc Co (lower in r²SCAN than its usual form), fcc Rh and fcc Ir.", "Our list of phases has no other structure of this formula, so none was compared.", "r²SCAN puts the magnetic metals Cr, Fe and Co too low in energy beside many of their compounds, so one that has been made can seem unstable, most of all where that element is among its competing phases. In our tests, the formation energies of CoSb, Co₂P, Zr₂Co, HfCo₂, FeGe, FeSi and Cr₃Si lay about 0.1 to 0.2 eV per atom above measured ones, but those of Pt's alloys with Cr or Fe (CrPt₃, FePt, FePt₃ and Fe₃Pt) lay about as far below.", "r²SCAN can give a metal moments that are too large, or that the real one lacks, and can choose the wrong order."], "structure": {"cell": {"a": 8.83, "b": 2.679, "c": 11.593, "beta": 101.62}, "sites": [["Co", "4i", 0.4006, 0, 0.8016], ["Rh", "2a", 0, 0, 0], ["Rh", "4i", 0.1979, 0, 0.3944], ["Rh", "4i", 0.2989, 0, 0.1011], ["Ir", "2d", 0, 0.5, 0.5], ["Ir", "4i", 0.0989, 0, 0.7035]], "relaxed_in": "r²SCAN", "before_relaxation": {"source": "a calculated one from the Alexandria database", "space_group": "C2/m", "cell": {"a": 8.889, "b": 2.709, "c": 11.653, "beta": 101.43}, "sites": [["Co", "4i", 0.4002, 0, 0.8011], ["Rh", "2a", 0, 0, 0], ["Rh", "4i", 0.199, 0, 0.3943], ["Rh", "4i", 0.2984, 0, 0.1018], ["Ir", "2d", 0, 0.5, 0.5], ["Ir", "4i", 0.0973, 0, 0.7035]]}}, "values": {"formation_energy_eV_per_atom": 0.017, "energy_above_hull_meV_per_atom": 45, "cohesive_energy_eV_per_atom": 5.79, "band_gap_eV": 0.0, "states_at_fermi_level_per_eV_per_atom": 1.12, "unenhanced_sommerfeld_coefficient_mJ_per_K2_per_mol_of_atoms": 2.63, "density_g_per_cm3": 14.95, "volume_Å3_per_atom": 13.43, "magnetic_order": "antiferromagnetic", "kind_of_order_is_decided_in_this_method": true, "net_moment_μB_per_formula_unit": 0.0, "formation_energy_with_spin_orbit_eV_per_atom": 0.01, "band_gap_with_spin_orbit_eV": 0.0, "states_at_fermi_level_with_spin_orbit_per_eV_per_atom": 1.11, "dimensions_of_bonding": 3, "is_polar": false, "nearest_neighbours_Å": {"Co–Rh": 2.63, "Rh–Ir": 2.63, "Ir–Ir": 2.68}, "neighbours": {"Co": "7 Rh at 2.63 to 2.67 Å, 3 Ir (2 at 2.64 and 1 at 2.68 Å) and 2 Co at 2.68 Å [cuboctahedron]", "Rh1": "4 Co at 2.65 Å and 8 Rh (2 at 2.66 and 6 at 2.68 Å) [cuboctahedron]", "Rh2": "2 Co at 2.63 Å, 6 Ir at 2.64 to 2.70 Å and 4 Rh (2 at 2.68 and 2 at 2.78 Å) [cuboctahedron]", "Rh3": "2 Ir at 2.63 Å, 3 Co (2 at 2.64 and 1 at 2.67 Å) and 7 Rh (1 at 2.66, 4 at 2.68 and 2 at 2.69 Å) [cuboctahedron]", "Ir1": "6 Ir (2 at 2.68 and 4 at 2.70 Å) and 6 Rh (4 at 2.69 and 2 at 2.70 Å) [cuboctahedron]", "Ir2": "5 Rh (2 at 2.63, 1 at 2.64 and 2 at 2.67 Å), 3 Co (2 at 2.64 and 1 at 2.68 Å) and 4 Ir (2 at 2.68 and 2 at 2.70 Å) [cuboctahedron]"}, "lowest_mixture_of_other_formulas": [{"formula": "Rh4Ir5", "space_group": "I4/mmm", "share_of_atoms": 0.407, "formation_energy_eV_per_atom": -0.028, "structure_is_from": "OQMD"}, {"formula": "Co7Rh6", "space_group": "R-3m", "share_of_atoms": 0.371, "formation_energy_eV_per_atom": -0.029, "structure_is_from": "our own calculations"}, {"formula": "Rh2Ir", "space_group": "Immm", "share_of_atoms": 0.221, "formation_energy_eV_per_atom": -0.025, "structure_is_from": "Alexandria"}], "energy_above_that_mixture_meV_per_atom": 45}, "run_times": {"relaxation_and_ground_state": ["The learned potential PET-OMat, first guess at the structure, which DFT may not use (10 atoms): 11 s on 4 vCPUs (AMD EPYC).", "r²SCAN single point, 2 runs (10 atoms): 34 s (405 k-points, light settings) and 41 s (80 k-points, spin-polarised) on 4 vCPUs (Intel Xeon).", "r²SCAN single point, 15 runs (spin-polarised): from 17 s (10 atoms, 405 k-points, light settings) to 3.9 min (40 atoms, 96 k-points, light settings) on 16 vCPUs (Intel Xeon), summing to 16 min.", "r²SCAN relaxation, 4 runs (spin-polarised): from 54 s (10 atoms, 405 k-points, 5 steps) to 2.8 min (20 atoms, 160 k-points, 5 steps) on 16 vCPUs (Intel Xeon), summing to 6.3 min.", "r²SCAN single point with band energies (10 atoms, 720 k-points, bands at 442 k-points, spin-polarised): 2.7 min on 16 vCPUs (Intel Xeon).", "r²SCAN single point with density of states (10 atoms, 144 k-points, 1,152-point k-mesh for the density of states, spin-polarised): 39 s on 16 vCPUs (Intel Xeon).", "r²SCAN+SOC single point with density of states (10 atoms, 144 k-points, 1,152-point k-mesh for the density of states): 6.5 min on 16 vCPUs (Intel Xeon).", "Together these used 8.7 vCPU-hours."]}}